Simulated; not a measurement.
{"title": "On β-Si₃N₄(0001) with 6.0 F and 6.0 NH per nm², AlCl₃ hands one Cl to one Si atom, and leaves with one of the surface's halogen atoms", "sort": "barrier of a ligand exchange", "process": "A model of a step in thermal atomic layer etching. Materials and reagents are varied systematically, so this pair needn't be a known or workable etch.", "equation": "F* + AlCl₃ → Cl* + AlFCl₂", "notation": "A star marks what is bound to the surface. Each gas is the one written molecule, though some would condense or form dimers, as those of Al and Ga do strongly.", "surface": "β-Si₃N₄(0001) with 6.0 F and 6.0 NH per nm². The reacting atom is one of the top Si atoms, chosen for its bonds to F. It starts with 3 N and 1 F as neighbours, of which 1 F is terminal. Only paths that hand the ligand to that atom were searched.", "series": [{"series": "On fluorides and fluorinated surfaces, AlCl₃ hands one Cl to a metal atom, and leaves with one of the surface's halogen atoms", "what_changes": "the surface", "here": "β-Si₃N₄(0001) with 6.0 F and 6.0 NH per nm²"}, {"series": "On β-Si₃N₄(0001) with 6.0 F and 6.0 NH per nm², a reagent hands one Cl to one Si atom, and leaves with one of the surface's halogen atoms", "what_changes": "the reagent", "here": "AlCl₃"}, {"series": "On β-Si₃N₄(0001) with 6.0 F and 6.0 NH per nm², MCl₃ hands one Cl to one Si atom, and leaves with one of the surface's halogen atoms", "what_changes": "the central atom M", "here": "Al"}, {"series": "On β-Si₃N₄(0001) with 6.0 F and 6.0 NH per nm², a compound of Al hands one Cl to one Si atom, and leaves with one of the surface's halogen atoms", "what_changes": "the ligands that stay", "here": "AlCl₃"}, {"series": "On β-Si₃N₄(0001) with 6.0 F and 6.0 NH per nm², AlL₃ hands one L to one Si atom, and leaves with one of the surface's halogen atoms", "what_changes": "the ligand L", "here": "Cl"}], "method": {"slab": "The slab was cut from the bulk crystal, with five atomic planes. Its lowest layers are held at the bulk's places, and their cut bonds are capped with H. Its top was annealed with the learned potential PET-MAD-S 1.6, and r²SCAN+rVV10 then chose among several forms. For this record DFT relaxed all but the 60 held atoms of the slab's 141 (Si₄₅N₆₀H₂₇F₉), in a periodic cell of 13.16 by 13.16 Å at 120° (1.50 nm²) that is 25 Å high.", "dft": "Plane-wave PAW DFT, with a cutoff of 570 eV (around which the plane waves fade out), the Γ point alone, Gaussian smearing of 0.02 eV and a dipole correction. Each gas is one molecule in a box, at the same cutoff. Structures were converged on r²SCAN+rVV10's own forces, to 0.03 eV/Å unless a doubt says otherwise, by our optimiser, in which a learned potential only chooses the next point. Each energy is then a single point with a search for lower electronic states, magnetic ones included. The values in HSE06-D3(BJ), rev-vdW-DF2, RPBE and ωB97M-V are such single points on r²SCAN+rVV10's structures, and not those methods' own minima or saddles. RPBE has no dispersion term, so can put a state that dispersion binds, as it does a large adsorbed molecule, far too high.", "search": "Paths were searched with the potential PET-MAD (PET-MAD-S 1.6, learned from r²SCAN without spin), with D3(BJ) added. From 3 choices of reacting atoms it relaxed 193 poses with the bonds half made, tried to climb from 10 of them to saddles, and drove the bonds from 20 other starts, and found 26 paths, repeats included. 4 of the lowest paths were then tried in the DFT run that was kept. The record gives one that runs downhill from the gas if there is one, and otherwise the lowest, preferring those without side reactions. Each saddle has a negative curvature in DFT, and was followed down on both sides. A lower path, or another reaction altogether, may exist. Any barrier between the gas and the path's start wasn't searched for in DFT. Where a path's products lie above its saddle, it was ranked mostly by their energy in the potential. The potential also searched for deeper bound states, from about 30 starts in which the ligand had already passed. By the potential, none was deep enough for its rise to the products to exceed the path's largest.", "clusters": "A value “on a cluster” is the slab's in ωB97M-V, plus the named method's less ωB97M-V's on H9AlCl3F2N3Si2, which is cut from each structure around the reacting atoms, with H on its 8 cut bonds. A gas is its own cluster. Those runs are the DFT code's, all-electron and scalar-relativistic, with the functionals in x2c-TZVPPall with added diffuse functions, and with no counterpoise correction. CCSD(T) is on restricted Hartree–Fock orbitals, with a frozen core and frozen natural orbitals, in x2c-TZVPPall, and MP2 adds the step to x2c-QZVPPall with diffuse functions, without extrapolating. Whatever the cluster leaves out, such as most of a molecule's binding by dispersion, stays the hybrid's. As a test of the cut, the change from r²SCAN+rVV10 to ωB97M-V in the reaction energy differs by 0.04 eV between cluster and slab, or 9% of that value.", "zero_point_terms": "They are harmonic, from the vibrations of 10 atoms at and around the reacting bonds, with all the others held.", "warnings": "The optimiser's points go through the program's interface for dynamics, which can warn of a trajectory's energy whenever the search jumps to an unrelated structure. A real change of electronic state at a given structure shows against its single point, and is then listed as a doubt."}, "known_errors": ["This sort missed our check against the temperatures at which chlorosilanes begin to exchange Cl for F on fluoride powders, which tests only an order. Over 14 cases, the path's highest point over the free reagent in r²SCAN+rVV10 put 16 of 22 like pairs (73%) in the measured order, where the mark was 75% and chance gives 50%. No other reagent or sort of surface was tested. Si(CH₃)₄, which doesn't react, lay above SiCl₄ on 5 of the 5 fluorides that have both values, where the mark was 5 of 6. No single step's measured barrier was found.", "A search with twice the effort and another seed led DFT to a highest saddle or a product over 0.1 eV lower in 8 of 28 repeated cases (by up to 1.19 eV), and to another sort of outcome in 3. On bare oxides alone, it found a lower one in 4 of 7. A finer k-mesh changed 14 cases' energies by 0.003 eV on average (0.4% of their mean size), and by at most 0.01.", "Molecules and crystals passed our check of the changes between like cases, against measured or tabulated enthalpies, which include the vibrations that these energies lack. r²SCAN+rVV10's mean errors, with their shares of the enthalpies' mean size, were 0.17 eV (5%) for 19 sublimations of halides, 0.10 eV (9%) for 13 gaseous dimers and adducts, 0.31 eV (33%) for 9 gas reactions that each exchange two to four F for Cl (half of it from InF₃ alone) and 0.33 eV (35%) for 4 reactions that form gaseous acetylacetonates. In the first two groups its values mostly lie above the enthalpies. On r²SCAN+rVV10's structures the four shares were 4, 8, 50 and 52% in HSE06-D3(BJ); 11, 10, 39 and 46% in rev-vdW-DF2; 43, 42, 41 and 53% in RPBE; 4, 5, 35 and 24% in ωB97M-V.", "Energies are electronic ones, extrapolated to no smearing, with no zero-point, thermal or entropy terms and no spin–orbit coupling. They hold for this slab and coverage, and the slab's size wasn't varied for this case."], "doubts": ["Some of these results are doubtful; see the notes after them."], "reacting_bonds": {"site_and_mechanism": "Al goes to a terminal F of the same Si atom", "bonds_to_form": ["Cl143–Si85", "Al142–F133"], "bonds_to_break": ["Al142–Cl143"], "bonds_free_to_break_or_stay": ["F133–Si85"]}, "outcome": "Two saddles were found on the path. The step's largest rise is from intermediate 1 to the products apart.", "values": [{"quantity": "barrier, for a part of the step", "definition": "The energy of saddle 2 less that of intermediate 1. It's the path's largest rise from a minimum to a later saddle.", "eV": {"r²SCAN+rVV10": 1.0, "CCSD(T) on a cluster": 0.99, "HSE06-D3(BJ)": 0.98, "rev-vdW-DF2": 0.86, "ωB97M-V": 0.97}, "zero_point_term_to_add_eV": {"r²SCAN+rVV10": -0.02}}, {"quantity": "saddle's energy from the gas, for a part of the step", "definition": "The energy of saddle 2 less that of the reactants apart. It's negative where the saddle lies below the gas's level.", "eV": {"r²SCAN+rVV10": -0.05, "CCSD(T) on a cluster": -0.05, "HSE06-D3(BJ)": -0.15, "rev-vdW-DF2": 0.0, "RPBE": 0.75, "ωB97M-V": -0.09}, "agreement": "The slab's 4 methods with dispersion span 0.15 eV. RPBE, without dispersion, has the opposite sign to r²SCAN+rVV10.", "zero_point_term_to_add_eV": {"r²SCAN+rVV10": 0.01}}, {"quantity": "reverse barrier, for a part of the step", "definition": "The energy of saddle 2 less that of the path's end. It's the largest such rise on the way back from the path's end.", "eV": {"CCSD(T) on a cluster": 0.69, "rev-vdW-DF2": 0.57, "RPBE": 0.4, "ωB97M-V": 0.65}, "zero_point_term_to_add_eV": {"r²SCAN+rVV10": -0.02}}, {"quantity": "largest rise", "definition": "Each method's own largest rise from one state to a later one, between the reactants and the products, among the states that it calculated. In r²SCAN+rVV10 it's from intermediate 1 to the products apart.", "eV": {"r²SCAN+rVV10": 1.47, "CCSD(T) on a cluster": 1.42, "HSE06-D3(BJ)": 1.46, "ωB97M-V": 1.44}, "zero_point_term_to_add_eV": {"r²SCAN+rVV10": -0.03}}, {"quantity": "adsorption energy", "definition": "The energy of intermediate 1 less that of the reactants apart. It's negative where the gas binds. That state is a chemically bound adduct, with Al142–F133 formed. Only places near the reacting sites were searched.", "eV": {"r²SCAN+rVV10": -1.05, "CCSD(T) on a cluster": -1.04, "HSE06-D3(BJ)": -1.13, "rev-vdW-DF2": -0.86, "RPBE": -0.07, "ωB97M-V": -1.06}, "agreement": "The slab's 4 methods with dispersion agree on the sign, and span 0.27 eV, or 26% of r²SCAN+rVV10's value. RPBE, without dispersion, has the same sign as r²SCAN+rVV10.", "zero_point_term_to_add_eV": {"r²SCAN+rVV10": 0.02}}, {"quantity": "reaction energy", "definition": "The energy of the products apart less that of the reactants apart. It's negative where the step releases energy. The surface after was relaxed from this path's end, and may not be in its lowest form.", "eV": {"r²SCAN+rVV10": 0.42, "CCSD(T) on a cluster": 0.38, "HSE06-D3(BJ)": 0.32, "rev-vdW-DF2": 0.34, "RPBE": 0.48, "ωB97M-V": 0.38}, "agreement": "The slab's 4 methods with dispersion agree on the sign, and span 0.10 eV, or 24% of r²SCAN+rVV10's value. RPBE, without dispersion, has the same sign as r²SCAN+rVV10.", "zero_point_term_to_add_eV": {"r²SCAN+rVV10": -0.01}}, {"quantity": "reaction energy before anything leaves", "definition": "The energy of the path's end less that of the reactants apart.", "eV": {"r²SCAN+rVV10": -0.72, "CCSD(T) on a cluster": -0.73, "rev-vdW-DF2": -0.57, "RPBE": 0.35, "ωB97M-V": -0.74}, "zero_point_term_to_add_eV": {"r²SCAN+rVV10": 0.02}}, {"quantity": "desorption energy of what leaves", "definition": "The energy of the products apart less that of the path's end. It includes the surface's relaxation afterwards, and no barrier to it was searched for.", "eV": {"r²SCAN+rVV10": 1.14, "CCSD(T) on a cluster": 1.12, "HSE06-D3(BJ)": 1.14, "rev-vdW-DF2": 0.91, "RPBE": 0.13, "ωB97M-V": 1.11}, "agreement": "The slab's 4 methods with dispersion agree on the sign, and span 0.23 eV, or 20% of r²SCAN+rVV10's value. RPBE, without dispersion, has the same sign as r²SCAN+rVV10.", "zero_point_term_to_add_eV": {"r²SCAN+rVV10": -0.03}}], "notes": ["Where two minima follow each other on the path, the saddle between them wasn't located. They can differ in conformation or in bonding.", "The first search's path had its top at -0.05 eV from the reactants apart in r²SCAN+rVV10, and a saddle at which none of the step's bonds was clearly changing. So the search was repeated from another seed. That gave a path whose saddles and end reach +0.45 eV, and whose reaction energy is +0.42 eV. It may have had no saddle, or a higher start. It was less sound or not clearly better, so this record gives the first. The first's reaction energy is +0.42 eV.", "No rate is given, since the barrier or the vibrations that were calculated don't support one."], "states": {"about": "All of these are r²SCAN+rVV10's, unless a key names another method. An atom's number is its place in the cell, and a bonded neighbour is any atom within about 1.3 times the sum of the covalent radii, which at a saddle can be a mere contact. Energies count from the surface before the step, with any arriving gas far away. An imaginary wavenumber is from DFT's curvature along a direction that the optimiser's model gave, so its size is a lower limit. Stiff vibrations are the harmonic ones above 1300 cm⁻¹, of the atoms around the reacting bonds alone. A slab's gap and edges are those of the whole thin slab at its k-points, surface states and underside included, so they aren't the material's own. Where a molecule has no bound empty level, its LUMO is a state of its box. The dipole is the whole cell's, and is positive where its positive end is on top.", "in_order": [{"state": "the surface before the step", "is": "a minimum", "lengths_Å": {"F133–Si85": 1.59}, "stiff_vibrations_per_cm": [3558], "bonded_neighbours_Å": {"Si85": "F133 1.59, N99 1.69, N94 1.71, N79 1.72", "F133": "Si85 1.59"}, "bader_charges_e": {"Si85": 3.27, "F133": -0.88}, "gap_eV": {"r²SCAN+rVV10": 4.66, "HSE06-D3(BJ)": 5.05}, "band_edges_from_the_vacuum_eV": {"r²SCAN+rVV10": {"highest_filled": -6.26, "lowest_empty": -1.6}, "HSE06-D3(BJ)": {"highest_filled": -6.92, "lowest_empty": -1.87}}, "dipole_e_Å": -0.94}, {"state": "the arriving gas", "is": "a molecule of AlCl₃", "lengths_Å": {"Al142–Cl143": 2.07}, "bonded_neighbours_Å": {"Al142": "Cl144 2.07, Cl145 2.07, Cl143 2.07", "Cl143": "Al142 2.07"}, "bader_charges_e": {"Al142": 2.44, "Cl143": -0.81}, "homo_lumo_gap_eV": {"r²SCAN+rVV10": 6.51, "HSE06-D3(BJ)": 7.14}}, {"state": "the path's start", "is": "a minimum", "energy_eV": -0.5, "lengths_Å": {"Cl143–Si85": 3.97, "Al142–F133": 3.29, "Al142–Cl143": 2.08, "F133–Si85": 1.6}, "stiff_vibrations_per_cm": [3537], "bonded_neighbours_Å": {"Si85": "F133 1.60, N99 1.69, N94 1.71, N79 1.72", "F133": "Si85 1.60", "Al142": "Cl144 2.07, Cl143 2.08, Cl145 2.08", "Cl143": "Al142 2.08"}, "bader_charges_e": {"Si85": 3.27, "F133": -0.89, "Al142": 2.45, "Cl143": -0.8, "sum over the atoms from the gas": 0.04}, "gap_eV": {"r²SCAN+rVV10": 4.25, "HSE06-D3(BJ)": 5.05}, "dipole_e_Å": -1.01}, {"state": "saddle 1", "is": "a saddle", "energy_eV": -0.48, "lengths_Å": {"Cl143–Si85": 3.88, "Al142–F133": 2.86, "Al142–Cl143": 2.08, "F133–Si85": 1.6}, "angles_deg": {"Al142–Cl143–Si85": 81, "F133–Si85–Cl143": 51, "Cl143–Al142–F133": 77, "Si85–F133–Al142": 131}, "imaginary_wavenumber_per_cm": 26, "stiff_vibrations_per_cm": [3538], "bonded_neighbours_Å": {"Si85": "F133 1.60, N99 1.69, N94 1.71, N79 1.72", "F133": "Si85 1.60", "Al142": "Cl144 2.07, Cl143 2.08, Cl145 2.08", "Cl143": "Al142 2.08"}, "bader_charges_e": {"Si85": 3.27, "F133": -0.9, "Al142": 2.45, "Cl143": -0.81}, "gap_eV": {"r²SCAN+rVV10": 4.36, "HSE06-D3(BJ)": 5.05}, "dipole_e_Å": -1.07}, {"state": "intermediate 1", "is": "a minimum", "energy_eV": -1.05, "lengths_Å": {"Cl143–Si85": 4.07, "Al142–F133": 1.88, "Al142–Cl143": 2.09, "F133–Si85": 1.66}, "stiff_vibrations_per_cm": [3551], "bonded_neighbours_Å": {"Si85": "F133 1.66, N99 1.68, N94 1.69, N79 1.70", "F133": "Si85 1.66, Al142 1.88", "Al142": "F133 1.88, Cl144 2.09, Cl143 2.09, Cl145 2.12", "Cl143": "Al142 2.09"}, "bader_charges_e": {"Si85": 3.26, "F133": -0.94, "Al142": 2.5}, "gap_eV": {"r²SCAN+rVV10": 4.66, "HSE06-D3(BJ)": 5.05}, "dipole_e_Å": -1.5}, {"state": "intermediate 2", "is": "a minimum", "energy_eV": -0.45, "lengths_Å": {"Cl143–Si85": 2.17, "Al142–F133": 1.67, "Al142–Cl143": 2.36, "F133–Si85": 4.11}}, {"state": "saddle 2", "is": "a saddle", "energy_eV": -0.05, "lengths_Å": {"Cl143–Si85": 2.08, "Al142–F133": 1.65, "Al142–Cl143": 3.37, "F133–Si85": 4.29}, "angles_deg": {"Al142–Cl143–Si85": 131, "F133–Si85–Cl143": 41, "Cl143–Al142–F133": 65, "Si85–F133–Al142": 105}, "imaginary_wavenumber_per_cm": 33, "stiff_vibrations_per_cm": [3566], "bonded_neighbours_Å": {"Si85": "N99 1.69, N94 1.71, N79 1.73, Cl143 2.08", "F133": "Al142 1.65", "Al142": "F133 1.65, Cl145 2.06, Cl144 2.06", "Cl143": "Si85 2.08"}, "bader_charges_e": {"Si85": 3.18, "F133": -0.89, "Al142": 2.5, "Cl143": -0.8}, "gap_eV": {"r²SCAN+rVV10": 4.32, "HSE06-D3(BJ)": 5.05}, "dipole_e_Å": -0.95}, {"state": "the path's end", "is": "a minimum", "energy_eV": -0.72, "lengths_Å": {"Cl143–Si85": 2.05, "Al142–F133": 1.67, "Al142–Cl143": 4.19, "F133–Si85": 4.42}, "stiff_vibrations_per_cm": [3563], "bonded_neighbours_Å": {"Si85": "N99 1.69, N94 1.72, N79 1.74, Cl143 2.05", "F133": "Al142 1.67", "Al142": "F133 1.67, F140 1.87, Cl145 2.08, Cl144 2.08", "Cl143": "Si85 2.05"}, "bader_charges_e": {"Si85": 3.18, "F133": -0.89, "Al142": 2.54, "Cl143": -0.78}, "gap_eV": {"r²SCAN+rVV10": 4.66, "HSE06-D3(BJ)": 5.05}, "dipole_e_Å": -1.42, "other_bonds_since_the_reactants": "F140–Al142 formed"}, {"state": "the surface after the step", "is": "a minimum", "lengths_Å": {"Cl143–Si85": 2.07}, "stiff_vibrations_per_cm": [3561], "bonded_neighbours_Å": {"Si85": "N99 1.69, N94 1.72, N79 1.73, Cl143 2.07", "Cl143": "Si85 2.07"}, "bader_charges_e": {"Si85": 3.18, "Cl143": -0.79}, "gap_eV": {"r²SCAN+rVV10": 4.66, "HSE06-D3(BJ)": 5.05}, "band_edges_from_the_vacuum_eV": {"r²SCAN+rVV10": {"highest_filled": -6.3, "lowest_empty": -1.64}, "HSE06-D3(BJ)": {"highest_filled": -6.95, "lowest_empty": -1.9}}, "dipole_e_Å": -0.97}, {"state": "the leaving gas", "is": "a molecule of AlCl₂F", "lengths_Å": {"Al142–F133": 1.63}, "bonded_neighbours_Å": {"F133": "Al142 1.63", "Al142": "F133 1.63, Cl145 2.06, Cl144 2.06"}, "bader_charges_e": {"F133": -0.87, "Al142": 2.5}, "homo_lumo_gap_eV": {"r²SCAN+rVV10": 6.72, "HSE06-D3(BJ)": 7.36}}]}, "structures": {"about": "Positions in Å of the reacting groups and the atoms that hold them, with the vacuum along +z. The minima and saddles are r²SCAN+rVV10's. The slab is periodic in its plane, so two bonded atoms may be printed a cell apart.", "the path's start": "N79 1.99 1.40 11.53; Si85 1.55 2.22 12.97; N94 2.19 3.80 13.13; N99 -0.14 2.35 12.94; F133 2.05 1.39 14.24; F140 6.77 1.33 14.25; Al142 0.04 0.04 16.47; Cl143 -0.12 2.11 16.57; Cl144 -1.67 -1.12 16.60; Cl145 1.90 -0.87 16.58", "saddle 1": "N79 1.99 1.39 11.53; Si85 1.54 2.23 12.97; N94 2.19 3.80 13.14; N99 -0.15 2.36 12.94; F133 2.00 1.37 14.24; F140 6.76 1.33 14.25; Al142 0.52 0.35 16.47; Cl143 0.29 2.41 16.64; Cl144 -1.20 -0.82 16.58; Cl145 2.35 -0.62 16.61", "saddle 2": "N79 1.98 1.39 11.57; Si85 1.51 2.23 13.01; N94 2.19 3.80 13.12; N99 -0.17 2.39 12.93; F133 4.61 -0.04 14.91; F140 6.82 1.36 14.29; Al142 4.79 0.64 16.40; Cl143 1.88 1.34 14.85; Cl144 4.92 -0.67 17.98; Cl145 4.89 2.68 16.63", "the path's end": "N79 1.98 1.39 11.57; Si85 1.51 2.22 13.02; N94 2.19 3.80 13.10; N99 -0.17 2.39 12.94; F133 4.79 0.02 15.00; F140 6.85 1.44 14.31; Al142 6.00 0.80 15.84; Cl143 1.97 1.34 14.81; Cl144 7.43 -0.49 16.66; Cl145 5.43 2.55 16.81"}, "notes_on_the_results": {"doubts": ["The crystal's own narrow channels run straight through the slab, to its held back. Its lowest empty level lies at its back.", "Intermediate 2 lies 0.60 eV above intermediate 1. No path up to it was converged, so a higher saddle may lie there.", "The ligand takes F133's place on Si85 between intermediate 1 and intermediate 2, where no saddle was located, so the saddles given are those of other parts of the step. The exchange's own may be far higher.", "At saddle 2 none of the step's own bonds is clearly forming or breaking: each is either well beyond a bond's length or little changed by the unstable mode, in which Cl144 moves most. So it's either a very loose saddle or that of another motion on the way, such as a group's turning. Values that rest on it are this path's, and a better path may lie lower."]}, "run_times": ["search for a molecule's low forms with the learned potential OrbMol-v2, 2 runs (4 atoms): 10 to 14 s each on 8 vCPUs (AMD EPYC).", "search for the step's paths with the learned potential PET-MAD and D3(BJ), 2 runs (145 atoms): 4,903 to 9,124 s each on 16 vCPUs (AMD EPYC).", "r²SCAN+rVV10 relaxation, with the learned potential PET-MAD choosing the steps, 10 runs (141 to 145 atoms): 43 to 270 s each on 16 vCPUs (AMD EPYC, Intel Xeon).", "r²SCAN+rVV10 single point, with a search for lower electronic states, 20 runs (141 to 145 atoms): 67 to 286 s each on 16 vCPUs (AMD EPYC, AMD EPYC 9755, Intel Xeon, Intel Xeon 6975P-C).", "r²SCAN+rVV10 relaxation of a molecule in the DFT code, with the learned potential PET-MAD choosing the steps, 4 runs (4 atoms): 17 to 30 s each on 8 vCPUs (AMD EPYC, Intel Xeon).", "r²SCAN+rVV10 single point of a molecule in the DFT code, with a search for lower electronic states, 6 runs (4 atoms): 20 to 39 s each on 8 vCPUs (AMD EPYC, AMD EPYC 9755, Intel Xeon).", "r²SCAN+rVV10 search for saddles and their ends in the DFT code, with the learned potential PET-MAD choosing the steps, 2 runs (145 atoms): 933 to 1,760 s each on 16 vCPUs (AMD EPYC, Intel Xeon).", "rev-vdW-DF2 single point of a molecule in the DFT code, with a search for lower electronic states, 5 runs (4 atoms): 22 to 28 s each on 8 vCPUs (AMD EPYC, AMD EPYC 9755, Intel Xeon).", "RPBE single point of a molecule in the DFT code, with a search for lower electronic states, 5 runs (4 atoms): 7 to 17 s each on 8 vCPUs (AMD EPYC, Intel Xeon).", "HSE06-D3(BJ) single point of a molecule in the DFT code, with a search for lower electronic states, 5 runs (4 atoms): 18 to 34 s each on 8 vCPUs (AMD EPYC, AMD EPYC 9755, Intel Xeon).", "ωB97M-V single point of a molecule in the DFT code, with a search for lower electronic states, 5 runs (4 atoms): 31 to 80 s each on 8 vCPUs (AMD EPYC, Intel Xeon).", "rev-vdW-DF2 single point, with a search for lower electronic states, 3 runs (141 atoms): 35 to 78 s each on 16 vCPUs (AMD EPYC, Intel Xeon).", "RPBE single point, with a search for lower electronic states, 3 runs (141 atoms): 25 to 36 s each on 16 vCPUs (AMD EPYC).", "HSE06-D3(BJ) single point, with a search for lower electronic states, 3 runs (141 atoms): 12 to 18 s each on one H200.", "ωB97M-V single point, with a search for lower electronic states, 3 runs (141 atoms): 25 to 32 s each on one H200.", "rev-vdW-DF2 single points on 6 structures in the DFT code, with a search for lower electronic states (145 atoms): 449 s on 16 vCPUs (AMD EPYC 9755).", "RPBE single points on 6 structures in the DFT code, with a search for lower electronic states (145 atoms): 165 s on 16 vCPUs (AMD EPYC).", "HSE06-D3(BJ) single points on 6 structures in the DFT code, with a search for lower electronic states (145 atoms): 86 s on one H100.", "ωB97M-V single points on 6 structures in the DFT code, with a search for lower electronic states (145 atoms): 175 s on one H100.", "r²SCAN+rVV10 force constants by finite differences in the DFT code, 10 runs (141 to 145 atoms): 396 to 1,694 s each on 16 vCPUs (AMD EPYC, Intel Xeon, Intel Xeon 6975P-C).", "r²SCAN+rVV10 force constants by finite differences in the DFT code, 3 runs (4 atoms): 99 to 138 s each on 8 vCPUs (AMD EPYC 9755, Intel Xeon).", "rev-vdW-DF2 single points on 3 structures in the DFT code, with a search for lower electronic states (145 atoms): 165 s on 16 vCPUs (Intel Xeon).", "RPBE single points on 3 structures in the DFT code, with a search for lower electronic states (145 atoms): 96 s on 16 vCPUs (AMD EPYC).", "HSE06-D3(BJ) single points on 3 structures in the DFT code, with a search for lower electronic states (145 atoms): 42 s on one H100.", "ωB97M-V single points on 3 structures in the DFT code, with a search for lower electronic states (145 atoms): 90 s on one H100.", "search for bound states with the learned potential PET-MAD and D3(BJ) (145 atoms): 518 s on 16 vCPUs (AMD EPYC).", "search for low forms with the learned potential PET-MAD and D3(BJ) (141 atoms): 1,810 s on 16 vCPUs (AMD EPYC).", "r²SCAN+rVV10 relaxation of a molecule in the DFT code, with the learned potential OrbMol-v2 choosing the steps, 2 runs (4 atoms): 14 to 15 s each on 16 vCPUs (AMD EPYC).", "single points of a molecule or a capped cluster in HSE06-D3(BJ), ωB97M-V, r²SCAN+rVV10, in a triple-zeta basis, in the DFT code, 9 runs (4 to 20 atoms): 6 to 112 s each on 8 vCPUs (AMD EPYC, Intel Xeon).", "CCSD(T) of a molecule or a capped cluster in a triple-zeta basis, with MP2 in a quadruple-zeta one, in the DFT code, 2 runs (16 atoms): 31 to 37 s each on 16 vCPUs (Intel Xeon 6975P-C).", "CCSD(T) of a molecule or a capped cluster in a triple-zeta basis, with MP2 in a quadruple-zeta one, in the DFT code, 2 runs (4 atoms): 9 to 15 s each on 8 vCPUs (AMD EPYC, AMD EPYC 9755).", "CCSD(T) of a molecule or a capped cluster in a triple-zeta basis, with MP2 in a quadruple-zeta one, in the DFT code, 5 runs (20 atoms): 42 to 130 s each on 32 vCPUs (AMD EPYC, Intel Xeon)."]}